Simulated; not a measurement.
{"formula": "ScFeSi", "space_group": "Pnma", "property": "altermagnetism and spin splitting", "method": {"name": "r²SCAN", "program": "dft", "known_error": "Its classing of a given order agreed with a second analysis for all 137 antiferromagnets in our tests, so it is as sure as the calculated order and structure."}, "notes": ["These values belong to the calculated collinear order, which may well not be the real one, and another order would have others.", "The remaining notes are on the crystal's structure and ground state.", "r²SCAN can give a metal moments that are too large, or that the real one lacks, and can choose the wrong order."], "caution": "Some of these results are doubtful; see the notes after them.", "values": {"is_altermagnet": false, "largest_spin_moment_within_a_sphere_μB": 2.43, "best_other_order_less_best_altermagnet_meV_per_magnetic_atom": -1.1}, "structure": {"cell": {"a": 6.606, "b": 3.662, "c": 7.627}, "sites": [["Sc", "4c", -0.0316, 0.25, 0.1769], ["Fe", "4c", 0.3676, 0.25, 0.9407], ["Si", "4c", 0.2305, 0.25, 0.6249]], "relaxed_in": "r²SCAN", "starting_structure": "a calculated one from the Materials Project"}, "ground_state": {"method": "r²SCAN", "program": "dft", "energy_above_hull_meV_per_atom": 0, "magnetic_order": "antiferromagnetic"}, "notes_on_the_results": {"notes": ["In the calculated order, spins are parallel out to 3.66 Å, and opposed in half of the Fe–Fe pairs at 4.40 Å and in half at 4.51 Å. The real crystal's pattern can be another.", "It isn't an altermagnet, since a translation takes one spin's atoms to the other's, which makes the two spins' bands the same at every k-point. Of the orders that were searched, the best altermagnet lies within 4 meV per Fe of it, which is too close to rank. That compares the best order of each sort on the structure and k-points of the search's rougher runs, and so leaves out what each gains by relaxing.", "The remaining notes are on the crystal's structure and ground state.", "The crystal's relaxation moved far from the starting structure.", "In its magnetic order, a distortion shifts atoms by up to 0.02 Å, which is averaged out in the structure that is given."]}}